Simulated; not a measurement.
{"subject": "β-Ga₂O₃ with Sb on 8.33% of the Ga sites (3.2×10²¹ cm⁻³)", "series": ["Dopants on 8.33% of the Ga sites of β-Ga₂O₃ (3.2×10²¹ cm⁻³)", "Sb on Ga in β-Ga₂O₃"], "host": {"name": "β-Ga₂O₃", "space_group": "C2/m", "conventional_vectors_ang": {"a": [12.256, 0.0, 0.005], "b": [0.0, 3.04, 0.0], "c": [-1.389, 0.0, 5.641]}, "about": "Its lattice was relaxed beforehand in our DFT code, with r²SCAN.", "conduction_edge_at": "Γ", "valence_edge_at": "a point 0.70 Å⁻¹ from Γ"}, "cell": {"about": "One neutral dopant in a periodic cell with the undoped lattice, so the dopants form an ordered array, all of them substitutional, with no pairs, clusters or compensating defects. It doesn't show whether so much can be dissolved, or how much of it would be active in a real sample. In particular, one neutral dopant can't form a negative DX centre by taking another's electron.", "formula": "Ga11O18Sb", "nearest_dopants_apart_ang": 5.8, "vectors_ang": [[-1.389, 0.0, 5.641], [6.128, 4.56, 0.002], [-6.128, 4.56, -0.002]]}, "structure": {"method": "r²SCAN in VASP 6.6.1 (our patched build), on a k-mesh of 4×4×4, shifted off Γ, with our own optimiser. PBEsol first relaxed 12 starts with no symmetry in a cell of 60 atoms: the dopant on each of the 2 distinct sites, and on the best one or two, with its neighbours moved out or in, with a bond broken in either of two ways, and shaken. r²SCAN then relaxed the lowest few there, each with the symmetry that it nearly had, and the best once more with no symmetry and a bond stretched. That search was repeated in a cell of 30 atoms, where free electrons cost more, and its best form, if new, was tried too. The lowest, and up to five others that might be lower at this concentration, were then relaxed in this cell. A form with less symmetry is taken only if it's lower by about 0.03 eV. In r²SCAN, a dopant whose valence differs from the replaced atom's began with a moment, and unless one is given lost it, or was lower without it. A hybrid's own relaxation, which wasn't run, might trap a carrier that this leaves free.", "known_error": "The search can miss a lower form for a dopant with two or more spare electrons. ", "site": "Ga 4i, beside 6 O", "point_group": "m", "keeps_the_site's_symmetry": true, "dopant's_move_ang": 0.2, "bonds_ang": ["O 2.180", "O 2.197", "O 2.215", "O 2.215", "O 2.244", "O 2.244"], "the_replaced_atom's_bonds_ang": ["O 1.938", "O 1.945", "O 1.945", "O 2.012", "O 2.073", "O 2.073"], "atoms_near_the_dopant_ang": ["Sb 0.000 0.000 0.000", "O 2.180 0.000 0.033", "O -1.995 0.000 -0.918", "O -0.626 1.829 1.082", "O -0.626 -1.828 1.082", "O 0.135 1.582 -1.586", "O 0.135 -1.582 -1.586"], "other_forms": [{"energy_over_it_eV": 0.45, "site": "Ga 4i, beside 4 O", "point_group": "m", "keeps_the_site's_symmetry": true, "dopant's_move_ang": 0.36, "atoms'_largest_offset_from_that_point_group_ang": 0.002, "bonds_ang": ["O 1.996", "O 2.046", "O 2.047", "O 2.165"]}]}, "lattice_strain": {"method": "r²SCAN in VASP 6.6.1 (our patched build): the doped cell's stress, less the undoped cell's and corrected for the plane waves' cutoff and the forces left on its atoms, over the host's stiffness. This is the strain that would free the cell, to first order, averaged over the dopant's orientations. It includes the free carriers' own effect. The bands below are at the undoped lattice, and the gap's further change is the undoped host's under this strain, in r²SCAN.", "known_error": "Against measured lattices, for 17 dopants in Si, Ge, diamond, GaAs, GaSb and two oxides, the median error in the strain over the dopants' density was 0.25 Å³, or 9%, with every sign right, which passed our check. In those oxides, Nb's in SrTiO₃ was 1% too large, and Sn's in In₂O₃ 37% too small. It has no layered host.", "mean_linear_strain_percent": 1.341, "by_axis_percent": {"along a": 0.862, "along b": 2.054, "normal to a and b": 1.107}, "linear_strain_over_the_dopants'_density_ang3": 4.23, "gap's_further_change_eV": -0.322}, "bands": {"method": "Each method is a self-consistent run in VASP 6.6.1 (our patched build) on the structure above, with a Gaussian smearing of 0.08 eV and no spin–orbit coupling. Our own script unfolds its orbitals by projecting them on the host's Bloch states. A doped cell's band edge is where most of the weight of the host's edge state has gone, so the dopant's own states may lie in the gap beyond it. Where the dopant splits degenerate states, an edge or valley is the mean of those that fold onto one k-point of the cell. Changes are from the same cell with no dopant, and an edge's own shift is against the mean potential at the cores of the host's atoms beyond the dopant's neighbours. A share on an atom is that of the weight within all the atoms' spheres. Carriers count as free where over half of their orbital (or 35%, if that gives a whole number of them) lies on the host's few states nearest the edge, or nearly all on its nearest dozen, and the edge itself holds some. Two filled orbitals that share one such state evenly count as one. The plane waves reach 430 eV, with the PAW files Ga_d_GW, O_GW and Sb_GW. Levels are from the doped cell's valence edge, and their ranges are over the k-points that were run. The dopant's own are the states with over a quarter of their weight on it, within the energies that were looked at. For these levels, an edge that isn't well defined is taken as the undoped cell's, aligned by the potential at the cores, or, in a cell with no free carriers or partly filled band, as its lowest empty level, if that is higher.", "known_error": "Which of a dopant's carriers are bound, and its own levels, weren't checked against measurements, and one dopant in a cell can't be a mixture of charge states. Mo on 6.25% of In₂O₃'s In sites has no free electrons here in HSE06, though measured Mo-doped films have 2 to 5×10²⁰ cm⁻³. In our tests on F in ZnO and Al in Si, a cutoff of 620 eV with finer grids moved the meta-GGAs' change of gap, Fermi level and mass by at most 1%. For Al in 54 atoms of Si, a finer k-mesh moved HSE06's by 3%, 1% and under 1%. The array's shape matters. For 147 dopants in two shapes of cell, scaled to one concentration, r²SCAN's change of gap differed by a median of 0.012 eV (28% of it), and for one in ten by over 0.04 eV, or more than its own size. ", "HSE06, a screened hybrid": {"k_mesh": "3×3×3, through Γ", "spin": "It was run without spin.", "outcome": "It gives no free carriers.", "undoped_gap_eV": 4.151, "conduction_edge": {"note": "It isn't well defined, since the dopant spreads its weight over levels that lie well apart.", "split_between": [{"shift_eV": -2.151, "weight_percent": 46}, {"shift_eV": 0.919, "weight_percent": 51}]}, "valence_edge": {"shift_eV": -0.04, "weight_kept_percent": 85, "on_the_dopant_percent": 0.5}, "gap_between_the_cell's_filled_and_empty_bands_at_the_k_points_run_eV": 2.315, "conduction_band_at_the_level_that_one_electron_for_each_dopant_would_reach": {"slope_over_the_undoped_band's": 0.83, "with_only_the_seven_nearest_put_down_to_the_array": 0.79, "with_the_array's_own_slowing": 0.65, "weight_kept_percent": 66, "on_the_dopant_percent": 11.0, "mostly_in_its_shell": "p", "on_the_replaced_atom_when_undoped_percent": 4.1}, "impurity_bands_in_the_gap": [{"range_at_its_few_k_points_eV": [2.04, 2.79], "on_the_dopant_percent": 36, "on_its_neighbours_percent": 53, "can_hold_electrons": 2}], "dopant's_own_levels": [{"shell": "s", "range_at_its_few_k_points_eV": [2.43, 2.75], "on_the_dopant_percent": 36}, {"shell": "p", "range_at_its_few_k_points_eV": [6.79, 8.11], "on_the_dopant_percent": 35}], "energies_looked_at_eV": [-1.1, 8.6], "notes": ["Its k-mesh is too coarse to give a wide band's mean level or filling, and may part one such band into several entries."]}, "r²SCAN, a meta-GGA": {"k_mesh": "6×6×6, shifted off Γ", "spin": "It was run without spin.", "outcome": "It gives no free carriers.", "undoped_gap_eV": 2.965, "conduction_edge": {"note": "It isn't well defined, since the dopant spreads its weight over levels that lie well apart.", "split_between": [{"shift_eV": -1.384, "weight_percent": 55}, {"shift_eV": 1.006, "weight_percent": 41}]}, "valence_edge": {"shift_eV": -0.051, "weight_kept_percent": 85, "on_the_dopant_percent": 0.4}, "gap_between_the_cell's_filled_and_empty_bands_at_the_k_points_run_eV": 1.537, "impurity_bands_in_the_gap": [{"mean_eV": 2.29, "range_eV": [1.63, 2.48], "filled_percent": 100, "on_the_dopant_percent": 34, "on_its_neighbours_percent": 54, "can_hold_electrons": 2}], "dopant's_own_levels": [{"shell": "s", "lies": "in the gap", "mean_eV": 2.29, "range_eV": [1.75, 2.48], "filled_percent": 100, "on_the_dopant_percent": 34}, {"shell": "p", "lies": "in the conduction band", "mean_eV": 6.62, "range_eV": [5.5, 8.08], "filled_percent": 0, "on_the_dopant_percent": 32}], "energies_looked_at_eV": [-1.1, 7.5]}, "TASK, a meta-GGA made for band gaps": {"k_mesh": "6×6×6, shifted off Γ", "spin": "It was run without spin.", "outcome": "It gives no free carriers.", "undoped_gap_eV": 4.06, "conduction_edge": {"note": "It isn't well defined, since the dopant spreads its weight over levels that lie well apart.", "split_between": [{"shift_eV": -2.042, "weight_percent": 43}, {"shift_eV": 0.826, "weight_percent": 54}]}, "valence_edge": {"shift_eV": -0.04, "weight_kept_percent": 84, "on_the_dopant_percent": 0.4}, "gap_between_the_cell's_filled_and_empty_bands_at_the_k_points_run_eV": 2.185, "conduction_band_at_the_level_that_one_electron_for_each_dopant_would_reach": {"slope_over_the_undoped_band's": 0.82, "with_only_the_seven_nearest_put_down_to_the_array": 0.78, "with_the_array's_own_slowing": 0.65, "weight_kept_percent": 66, "on_the_dopant_percent": 11.0, "mostly_in_its_shell": "p", "on_the_replaced_atom_when_undoped_percent": 4.1}, "impurity_bands_in_the_gap": [{"mean_eV": 2.56, "range_eV": [2.06, 2.74], "filled_percent": 100, "on_the_dopant_percent": 35, "on_its_neighbours_percent": 55, "can_hold_electrons": 2}], "dopant's_own_levels": [{"shell": "s", "lies": "in the gap", "mean_eV": 2.57, "range_eV": [2.14, 2.74], "filled_percent": 100, "on_the_dopant_percent": 35}, {"shell": "p", "lies": "in the conduction band", "mean_eV": 7.45, "range_eV": [6.39, 9.11], "filled_percent": 0, "on_the_dopant_percent": 33}], "energies_looked_at_eV": [-1.2, 8.4]}, "LAK, a meta-GGA made for gaps and bonding": {"k_mesh": "6×6×6, shifted off Γ", "spin": "It was run without spin.", "outcome": "It gives no free carriers.", "undoped_gap_eV": 3.246, "conduction_edge": {"note": "It isn't well defined, since the dopant spreads its weight over levels that lie well apart.", "split_between": [{"shift_eV": -1.486, "weight_percent": 53}, {"shift_eV": 0.991, "weight_percent": 44}]}, "valence_edge": {"shift_eV": -0.048, "weight_kept_percent": 85, "on_the_dopant_percent": 0.4}, "gap_between_the_cell's_filled_and_empty_bands_at_the_k_points_run_eV": 1.663, "impurity_bands_in_the_gap": [{"mean_eV": 2.43, "range_eV": [1.81, 2.62], "filled_percent": 100, "on_the_dopant_percent": 36, "on_its_neighbours_percent": 53, "can_hold_electrons": 2}], "dopant's_own_levels": [{"shell": "s", "lies": "in the gap", "mean_eV": 2.43, "range_eV": [1.92, 2.62], "filled_percent": 100, "on_the_dopant_percent": 36}, {"shell": "p", "lies": "in the conduction band", "mean_eV": 6.96, "range_eV": [5.79, 8.42], "filled_percent": 0, "on_the_dopant_percent": 32}], "energies_looked_at_eV": [-1.2, 7.8]}, "agreement": "The methods agree on the number of free carriers."}, "run_times": ["PBEsol relaxation of a doped cell in VASP, 24 runs (30 to 60 atoms): 71 to 1,013 s each on 8 vCPUs (AMD EPYC, Intel Xeon).", "r²SCAN relaxation of a doped cell in VASP, 11 runs (30 to 60 atoms): 789 to 3,529 s each on 32 vCPUs (AMD EPYC, Intel Xeon).", "r²SCAN relaxation of a doped cell in VASP, 6 runs (30 atoms): 924 to 2,470 s each on 16 vCPUs (AMD EPYC, Intel Xeon).", "r²SCAN bands of the doped cell in VASP (30 atoms): 742 s on 16 vCPUs (AMD EPYC).", "r²SCAN stress of the doped cell in VASP (30 atoms): 1,729 s on 16 vCPUs (AMD EPYC).", "r²SCAN stress of the undoped cell in VASP (30 atoms): 1,010 s on 16 vCPUs (AMD EPYC).", "r²SCAN bands of the undoped cell in VASP (30 atoms): 691 s on 16 vCPUs (AMD EPYC).", "TASK bands of the doped cell in VASP (30 atoms): 1,144 s on 16 vCPUs (AMD EPYC).", "TASK bands of the undoped cell in VASP (30 atoms): 1,101 s on 16 vCPUs (AMD EPYC).", "LAK bands of the doped cell in VASP (30 atoms): 687 s on 16 vCPUs (AMD EPYC).", "LAK bands of the undoped cell in VASP (30 atoms): 628 s on 16 vCPUs (AMD EPYC).", "HSE06 bands of the doped cell in VASP (30 atoms): 3,951 s on 32 vCPUs (AMD EPYC).", "HSE06 bands of the undoped cell in VASP (30 atoms): 2,550 s on 32 vCPUs (AMD EPYC)."]}